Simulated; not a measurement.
{"formula": "VWCoIr", "space_group": "Pmmm", "property": "magnetic ground state among collinear orders", "method": {"name": "r²SCAN", "program": "dft", "known_error": "On metals of V to Ni other than oxides and halides in our tests, it told rightly whether a magnet has a net moment or is an antiferromagnet in 82 of 96, made strong magnets' net moments 14% too large on average, and gave moments to 13 of 22 that have no magnetic order. Its competing phases and elements may have used any of our builds. Put on one zero, their energies agreed within 0.13 meV per atom in nine of ten, but about one magnetic run in fifty ended in another state."}, "notes": ["The moments are spins alone, and a site's is that within a sphere whose radius is about 0.4 of its atom's shortest bond.", "The values with spin–orbit coupling rest on a further run, with no atom moved and the spins started along c. All the others leave it out.", "r²SCAN puts the magnetic metals Cr, Fe and Co too low in energy beside many of their compounds, so one that has been made can seem unstable, most of all where that element is among its competing phases.", "Plain r²SCAN's moments in the antiferromagnetic metals that we tested were about right where the measured ones are large, but 1 to 2 μB too high where those are about 2 μB or less. Plain r²SCAN also gives moments, small or large, to many metals that have no magnetic order."], "caution": "Some of these results are doubtful; see the notes after them.", "values": {"magnetic_order": "antiferromagnetic", "kind_of_order_is_decided_in_this_method": true, "net_moment_μB_per_formula_unit": 0.0, "site_moments_μB": {"Co": [1.0, -1.0], "Ir": [0.13, -0.13]}, "with_spin_orbit": {"sizes_of_spin_moments_μB": {"Co": 1.03}}, "without_it_on_the_same_k_points": {"sizes_of_spin_moments_μB": {"Co": 1.02}}, "list_of_orders": [{"order": "the ground state's order (spins opposed in none of the Co–Co pairs at 3.69 Å, all at 3.75 Å and none at 3.83 Å)", "energy_meV_per_magnetic_atom": -40}, {"order": "spins opposed in none of the Co–Co pairs at 3.69 Å, all at 3.75 Å and half at 3.83 Å", "energy_meV_per_magnetic_atom": -39}, {"order": "spins opposed in none of the Co–Co pairs at 3.69 Å, all at 3.75 Å and all at 3.83 Å", "energy_meV_per_magnetic_atom": -33}, {"order": "spins opposed in all of the Co–Co pairs at 3.69 Å, all at 3.75 Å and none at 3.83 Å", "energy_meV_per_magnetic_atom": -27}, {"order": "no moments", "energy_meV_per_magnetic_atom": 0}]}, "structure": {"cell": {"a": 3.716, "b": 3.739, "c": 3.844}, "sites": [["V", "1a", 0, 0, 0], ["W", "1d", 0.5, 0, 0.5], ["Co", "1g", 0, 0.5, 0.5], ["Ir", "1f", 0.5, 0.5, 0]], "relaxed_in": "r²SCAN", "starting_structure": "a calculated one from the Alexandria database"}, "ground_state": {"method": "r²SCAN", "program": "dft", "energy_above_hull_meV_per_atom": 117}, "notes_on_the_results": {"notes": ["By their coarse meshes of k-points, the list's energies can be several meV off.", "Spins are parallel out to 3.72 Å, and opposed in all of the Co–Co pairs at 3.74 Å and in none at 3.84 Å. The spins form alternating (010) layers, 3.7 Å apart.", "This is the lowest state found from 11 collinear starts. The list's distances and energies, per Co, are from rougher runs with fewer k-points, on the structure relaxed from parallel spins. With the two compared states relaxed and with the full k-points, this state lies 50 meV per Co below the state without moments. The list leaves out further states, from −5.9 up."]}}